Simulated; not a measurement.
{"formula": "VCrC", "space_group": "Fdd2", "property": "magnetocrystalline anisotropy and orbital moments", "method": {"name": "r²SCAN with spin–orbit coupling, in the projected form, by second variation, summed by tetrahedra, without the spins' canting", "program": "dft", "known_error": "On 20 ferromagnetic metals in our tests, given their measured structures and orders, it had the measured easy direction for 16 and the anisotropy constant within a factor of two for 10, but another order can reverse its sign. r²SCAN has no unique form for spins that can tilt. On 60 random magnets with small cells, in the DFT code but with smearing, older PAW data and coarser k-meshes, the spin–orbit part in its multicollinear form, which we trust less, differed from the projected form's by a median of 21%, and had the other sign for 6."}, "notes": ["The anisotropy is for 0 K, and includes the dipolar energy. We haven't tested the orbital moments against measurements.", "The remaining notes are on the crystal's structure and ground state.", "r²SCAN puts the magnetic metals Cr, Fe and Co too low in energy beside many of their compounds, so one that has been made can seem unstable, most of all where that element is among its competing phases.", "r²SCAN can give a metal moments that are too large, or that the real one lacks, and can choose the wrong order."], "values": {"anisotropy_constant_MJ_per_m3": 0.11, "anisotropy_energy_meV_per_magnetic_atom": 0.022, "easy_axis": "b", "hard_axis": "a", "direction_is_clear_of_the_k_point_error": true, "orbital_moments_μB": {"spins along b": {"Cr": -0.005}, "spins along c": {"Cr": -0.004}}}, "structure": {"cell": {"a": 8.854, "b": 9.872, "c": 5.708}, "sites": [["V", "16b", 0.1202, 0.0763, 0], ["Cr", "16b", 0.1205, 0.0757, 0.4949], ["C", "16b", 0.0003, 0.2468, 0.4982]], "relaxed_in": "r²SCAN", "starting_structure": "a calculated one from the Alexandria database"}, "ground_state": {"method": "r²SCAN", "program": "dft", "energy_above_hull_meV_per_atom": 132, "magnetic_order": "antiferromagnetic"}, "notes_on_the_results": {"notes": ["In the calculated order, spins are opposed in all of the Cr–Cr pairs at 2.61 Å and in all at 2.81 Å. The real crystal's pattern can be another.", "Spin–orbit coupling is added to the collinear state by second variation. In r²SCAN the spin moments within atomic spheres are V ±0.09, Cr ±1.33 μB.", "The easiest direction is b. Spins along c cost 0.0217 meV per magnetic atom more, and along a, the hardest, 0.0379. The barrier between the first two is K = 0.112 MJ/m³, to within about 0.032 from the k-points and how they are summed.", "In meV per magnetic atom, the energy along c less that along b is made of +0.0155 from spin–orbit coupling in second variation with smearing, +0.0022 from removing the smearing and +0.0040 from the dipolar fields between the atoms (without a sample's shape). Half the change in each element's spin–orbit energy is V +0.0119, Cr +0.0031, C +0.0000. That splits what two elements cause together equally between them, and would add up to the first part if second order were exact.", "Orbital moments are means over a site's atoms, projected on orthogonalised (Löwdin) atomic orbitals, in second variation, and positive where parallel to the atom's spin.", "The dipolar part is summed over the spin density of the run without spin–orbit coupling. It leaves out each atom's field on itself, taking an atom to be all the points that lie nearest to it. With touching spheres as the atoms, it would be +0.0030 meV per magnetic atom, in place of +0.0040.", "In its projected form, r²SCAN sees the spin density only along the direction that is being tested, so a tilt of the spins away from that direction has no exchange field. Symmetry lets the spins cant when they lie along some of these directions. The projected form leaves out the energy of that canting, which can exceed the whole anisotropy, and reverse its sign.", "The finest k-mesh has 2,744 points. The directions' energies are summed on it by tetrahedra, which have no smearing but converge more slowly with the k-mesh. The density, the spin and orbital moments and the elements' shares have a Gaussian smearing of 0.1 eV. The PAW data and the cutoff, of 528 eV, are the defaults of the DFT code."]}, "run_times": {"this_property": ["r²SCAN single point (12 atoms, 7×7×7 k-mesh, spin-polarised): 3.1 min on 4 vCPUs (Intel Xeon).", "NumPy and SciPy, dipolar sum over the spin density: 12 s on 4 vCPUs (Intel Xeon).", "r²SCAN single point with force-theorem magnetic anisotropy, continued from the converged state (12 atoms, 7×7×7 k-mesh, 14×14×14 k-mesh for the non-self-consistent bands, spin-polarised): 35 min on 4 vCPUs (Intel Xeon).", "Together these used 2.5 vCPU-hours."]}}